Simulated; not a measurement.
{"series": "SiH4* → SiH3* + H* on Ir(111)", "what_changes": "the layer that covers the face", "about": "These values are gathered from the members' own records, and the series may have further members that aren't given here. A pair of members is compared in the methods that have both. The methods disagree on it if two put it in opposite orders, each by more than any stated margin, and it's otherwise too close to tell if one is within that margin. Signs are counted likewise. A percentage is null where the mean size is within the margin. Agreement between methods doesn't show that they're right.", "quantities": [{"quantity": "the top above the free molecule, in eV", "methods_and_checks": ["Plane-wave PAW DFT. rev-vdW-DF2 made the structures and vibrations, from starts that learned potentials proposed, and r²SCAN+rVV10, optB88-vdW and RPBE are single points on those structures. optB88-vdW is close kin to rev-vdW-DF2, so their agreement shows little. RPBE has no dispersion, so it binds large fragments too weakly, to the slab and to each other. A star marks what is adsorbed. Energies are electronic, with no zero-point energy unless they say so. PET-MAD ran with D3 dispersion. A covered cell keeps its whole layer, and no barrier to getting through that is counted. Against 15 barriers of small molecules on Ru, Rh, Ir and NiAl, derived from measurements (three are those of functionals that match molecular beams, one of them RPBE), the mean absolute error was 0.41 eV (46% of the mean size) in rev-vdW-DF2, 0.50 (55%) in r²SCAN+rVV10, 0.35 (39%) in optB88-vdW and 0.16 (18%) in RPBE. On average rev-vdW-DF2 put the 7 from the gas 0.56 eV (77%) too low, the 5 splittings on the surface 0.29 eV (31%) too low and the 3 recombinations 0.28 eV (22%) too high. In rev-vdW-DF2, 29 differences between them of over 0.2 eV (0.87 on average) were 58% off, and 86% had the right sign. So rev-vdW-DF2 missed our pass mark (0.2 eV and 25%, with differences under 50% off and 85% right in sign). RPBE met it. Trends between faces are barely tested. No measured case had a halogen, a precursor or a large ligand, or was on Mo or a silicide. That check is of clean faces. Among spectators only two values were checked, water's binding among O on Ru and CO's barrier to burning among O on Rh (with 0.44 of a layer, against the measured 0.5), and the mean absolute error was 0.18 eV (20% of the mean size) in rev-vdW-DF2, 0.33 (37%) in r²SCAN+rVV10, 0.18 (21%) in optB88-vdW and 0.27 (30%) in RPBE. These are too few for a pass."], "members": [{"member": "Me-amd*, 4 in the cell, or 2.5 a nm² (Me-amd is N,N'-dimethylacetamidinate, C4H9N2)", "note": "The Si–H distance is already 1.96 Å in the minimum before this saddle, which is past what counts as a bond. Its own record lists doubts.", "r²SCAN+rVV10": -2.52, "optB88-vdW": -1.94, "RPBE": -1.24}, {"member": "acac*, 5 in the cell, or 3.1 a nm² (acac is acetylacetonate, C5H7O2)", "note": "On the lowest proposed path DFT found no saddle, and its start relaxed straight to the products. Its own record lists doubts. ", "r²SCAN+rVV10": -1.92, "optB88-vdW": -1.12, "RPBE": -0.46}, {"member": "Cl*, 8 in the cell, or 7.8 a nm²", "note": "The Si–H distance is already 1.99 Å in the minimum before this saddle, which is past what counts as a bond. Its own record lists doubts. ", "r²SCAN+rVV10": -1.26, "optB88-vdW": -0.86, "RPBE": 0.05}, {"member": "Si*, 8 in the cell, or 7.8 a nm²", "note": "Its own record lists doubts.", "rev-vdW-DF2": 0.17, "r²SCAN+rVV10": 0.05, "optB88-vdW": 0.19, "RPBE": 0.53}]}]}